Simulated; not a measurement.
{"formula": "Fe4(PO4)3(OH)3", "space_group": "C2/c", "property": "altermagnetism and spin splitting", "method": {"name": "r²SCAN+U (U = 2.5 eV on Fe)", "program": "dft", "known_error": "Its classing of a given order agreed with a second analysis for all 137 antiferromagnets in our tests, and r²SCAN overstated the largest splitting by 40% in the one metal that we set against photoemission (Yang et al., arXiv:2405.12575)."}, "notes": ["These values belong to the calculated collinear order, which may well not be the real one, and another order would have others.", "The remaining notes are on the crystal's structure and ground state.", "In our tests on oxides, the gap in r²SCAN with a U missed measured ones by 0.5 eV on average, and was about as often too wide as too narrow.", "r²SCAN+U can choose the wrong magnetic order, or give one to a crystal that really has none."], "values": {"is_altermagnet": true, "largest_spin_moment_within_a_sphere_μB": 3.97, "wave_type": "d", "mean_splitting_in_the_top_1_eV_of_filled_states_eV": 0.023, "mean_splitting_in_the_bottom_1_eV_of_empty_states_eV": 0.007, "largest_splitting_in_those_filled_states_eV": 0.139, "is_clearly_below_other_sorts_of_order": null, "best_other_order_less_best_altermagnet_meV_per_magnetic_atom": 1.5}, "structure": {"cell": {"a": 19.592, "b": 7.443, "c": 7.459, "beta": 102.51}, "sites": [["Fe", "8f", 0.0768, 0.2234, 0.158], ["Fe", "8f", 0.1692, 0.4871, 0.8562], ["H", "4e", 0, -0.0054, 0.25], ["H", "8f", 0.206, 0.2957, 0.1277], ["P", "4e", 0, 0.6172, 0.25], ["P", "8f", 0.1696, 0.1382, 0.5891], ["O", "4e", 0, 0.1251, 0.25], ["O", "8f", 0.0216, 0.2618, 0.9165], ["O", "8f", 0.0627, 0.4954, 0.2351], ["O", "8f", 0.1142, 0.004, 0.6148], ["O", "8f", 0.1394, 0.2593, 0.421], ["O", "8f", 0.1645, 0.3722, 0.1022], ["O", "8f", 0.1905, 0.26, 0.7581], ["O", "8f", 0.2341, 0.0408, 0.5548]], "relaxed_in": "r²SCAN+U (U = 2.5 eV on Fe)", "starting_structure": "a measured one from the Crystallography Open Database"}, "ground_state": {"method": "r²SCAN+U", "program": "dft", "energy_above_hull_meV_per_atom": 0, "magnetic_order": "antiferromagnetic"}, "notes_on_the_results": {"notes": ["In the calculated order, spins are parallel out to 2.99 Å, and opposed in all of the Fe1–Fe1 pairs at 3.57 Å and in all of the Fe2–Fe2 pairs at 3.73 Å. An element's sites are numbered as they come in the structure. The real crystal's pattern can be another.", "It is an altermagnet, of d-wave type. No translation or inversion takes one spin's atoms to the other's, but a twofold rotation does. So the two spins' bands are split, with a sign that changes across two surfaces through Γ. Of the orders that were searched, the best that isn't an altermagnet lies 1.5 meV per Fe higher. That compares the best order of each sort on the structure and k-points of the search's rougher runs, and so leaves out what each gains by relaxing. An order that alternates from cell to cell is no altermagnet. For each of the 5 distinct ways to double the cell, the one that is most like this order was also run, with no atom moved from this order's own relaxed structure. The lowest of those, which alternates across the (100) planes, lies 1.6 meV per Fe higher. The energy that is given for the best other order counts the lowest of the doubled cells too.", "The splittings leave out spin–orbit coupling, and are between each band and the same band of the other spin at its k-point. A mean splitting is over a mesh of 251 k-points that is skewed to keep off the planes where symmetry allows no splitting. The largest splitting found in the top 1 eV of the filled states is 0.14 eV, between −0.22 and −0.08 eV from the valence top, at the zone-boundary point k = (0.5, 0.5, 0). Bands are paired in order of energy, which understates a splitting where they cross. Here k is in the reciprocal axes of the conventional cell."]}, "run_times": {"this_property": ["r²SCAN+U single point with band energies (50 atoms, 75 k-points, bands at 125 k-points, spin-polarised): 2.3 min on 16 vCPUs (AMD EPYC).", "r²SCAN+U single point, 6 runs (spin-polarised): from 39 s (50 atoms, 48 k-points) to 1.9 min (100 atoms, 24 k-points) on 16 vCPUs (AMD EPYC), summing to 6.8 min.", "Together these used 2.4 vCPU-hours."]}}